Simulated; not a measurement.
{"formula": "Sr2AgN", "space_group": "R3m", "property": "refractive index and optical absorption", "method": {"name": "r²SCAN+rVV10 by independent particles, moved to HSE06's gap, without excitons, local fields, phonons or spin–orbit coupling", "program": "dft", "known_error": "In our tests on 54 crystals with direct gaps over 1.2 eV, it missed the refractive index measured below the gap by 3% on average, while Abbe numbers were about a quarter too high, and absorption near the edge was often only half the measured."}, "notes": ["The onsets share the error of HSE06's gap. In our tests on 80 compounds of Cu or Ag, HSE06 missed the measured gap by 0.35 eV on average, and was usually too narrow.", "Coordinates of k are in the reciprocal axes of the conventional cell."], "caution": "Some of these results are doubtful; see the notes after them.", "values": {"refractive_index_at_long_wavelengths": 3.84, "electronic_permittivity": 14.9, "refractive_index_at_589_nm": 2.72, "refractive_index_at_589_nm_by_polarisation": {"across c": 1.75, "along c": 4.65}, "birefringence_at_long_wavelengths": 0.869, "birefringence_at_589_nm": 2.905, "abbe_number": null, "onset_of_direct_absorption_at_1_per_μm_eV": 0.98, "onset_above_band_gap_eV": 0.74, "onset_of_direct_absorption_at_10_per_μm_eV": 1.07, "direct_absorption_at_589_nm_per_μm": 32, "efficiency_of_an_ideal_solar_cell_0.5_μm_thick_by_direct_absorption_percent": 1.7}, "structure": {"cell": {"a": 3.831, "c": 22.981}, "sites": [["Sr", "3a", 0, 0, 0], ["Sr", "3a", 0, 0, 0.215], ["Ag", "3a", 0, 0, 0.441], ["N", "3a", 0, 0, 0.6069]], "relaxed_in": "r²SCAN+rVV10", "starting_structure": "a calculated one from the Alexandria database"}, "ground_state": {"method": "r²SCAN+rVV10", "program": "dft", "energy_above_hull_meV_per_atom": 64, "magnetic_order": "none"}, "notes_on_the_results": {"notes": ["Every transition is moved up by 0.04 eV, which makes the least direct gap 0.98 eV, as in HSE06. The band gap in HSE06 is 0.24 eV, and without phonons nothing is absorbed between the two.", "The transition across r²SCAN+rVV10's least direct gap, at the zone-boundary point k = (0, 0.5, 1), is allowed: its Kane energy 2|p|²/m is 4.37 eV, as a mean over polarisations (6.5 across c and 0.10 along c).", "Some polarisation reaches 1 per μm at 0.98 eV, and at 1.09 eV all of them do, a spread of 0.11 eV. By axis, it is first reached at 0.98 eV across c and 1.09 eV along c.", "Up to 8 eV, the mean ε₂, smoothed by 0.1 eV, has peaks of 30 at 1.3 eV, 18 at 2.5 eV and 3.2 at 6.6 eV.", "Light of 589 nm lies above the direct gap, so the index there is the real part of a complex one, which we haven't tested and which can change fast with the wavelength. The mean index rises by 0.4275 from 656 to 486 nm, for an Abbe number of 4.0, which doesn't count, since the crystal absorbs at or near those wavelengths.", "The mean indices, the absorption, its onsets and the efficiency are from n and k averaged over the three principal polarisations, whose permittivities are the eigenvalues of the complex tensor. The electronic permittivity is the mean of those eigenvalues in the static limit, and so needn't be the mean index squared. At 589 nm the three polarisations have indices of 1.75, 1.75 and 4.65, and coefficients 4πk/λ of 39, 39 and 17 per μm. Where the polarisations differ much, a real film or powder can be far from their mean, depending on its grains' size and orientation. Strong transitions at lower photon energies push at least one polarisation's ε₁ near or below zero there. Local fields and those transitions' lifetimes would move and weaken that resonance, so the values at this wavelength are only rough.", "Sunlight (AM1.5G) offers 69.0 mA/cm² above the band gap of 0.24 eV, of which a film 500 nm thick on a mirror, with no reflection at its front, absorbs 49.3 by direct transitions. With only the radiative loss of a perfect absorber with that gap, a film's efficiency would be 1.7%. With so indirect a gap a real film also absorbs with a phonon's help, as silicon does, and could be far more efficient.", "The remaining notes are on the crystal's structure and ground state.", "Another structure of this formula, one built by analogy in space group Cmcm, lies 50 meV per atom below the crystal.", "In r²SCAN+rVV10, a gap as narrow as this crystal's is often half the real one, or less."]}, "run_times": {"this_property": ["HSE06 single point with band energies, 2 runs (4 atoms, 196 k-points): 18 s (bands at 5 k-points) and 29 s (bands at 4 k-points) on 16 vCPUs (Intel Xeon).", "HSE06 single point (4 atoms, 196 k-points): 14 s on 16 vCPUs (Intel Xeon).", "r²SCAN+rVV10 single point with independent-particle optics (4 atoms, 432 k-points, 51 bands, k·p interpolation between the k-points): 39 s on 4 vCPUs (Intel Xeon).", "r²SCAN+rVV10 single point with independent-particle optics (4 atoms, 432 k-points, 1 k-point for the optics, 17 empty bands): 26 s on 4 vCPUs (Intel Xeon).", "Together these used 21 vCPU-minutes."]}}